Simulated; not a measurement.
{"film": "amorphous InGaZnO₄ (cooled at 270 K/ps)", "defect": "two H in an oxygen vacancy", "method": "Plane-wave PAW DFT in VASP 6.6.1, with the potentials In_d, Ga_d_GW, Zn, O and H, at 450 eV, in a periodic amorphous cell of about 72 metal atoms, made self-consistent at the one k-point (¼, ¼, ¼). Each run begins with a rough one in PBEsol, which in a charged cell gives a BRMIX warning, as it starts from neutral atoms. Every run is a single point at a structure that r²SCAN relaxed in our DFT code, in a cell that a learned potential had quenched. A defect's structure is a minimum from a search about one site. It needn't be the lowest there, nor its charge the stable one. The cell has one defect for about 100 O, and a uniform background cancels any charge. Its O are matched to the perfect film's by the least movement, which also names any vacant site, and a distance from the defect is from the nearest of that site and its H. r²SCAN and LAK are meta-GGAs, and HSE06 is a screened hybrid. A shift is a core electron's binding energy, as XPS sees it, less its element's mean in the perfect cell. An initial-state shift has no hole, and is that of the depth of r²SCAN's 1s level, for the metals too. A shift with the hole comes from the cost in total energy of taking an electron from one atom's O 1s, In 3d, Ga 2p or Zn 2p shell and out of the cell, while the valence electrons relax, without spin, and the atoms and the other core electrons are held. That cost less the 1s level's depth is set against its mean over eight O, or two atoms of that metal, drawn at random from the perfect cell, and the difference is added to the initial-state shift. A defect's cell is aligned with the perfect one on the levels of the half of the atoms that lie furthest from the defect. The atoms described are any hydroxyl's O, the nearest metal to any H on metal and, where electrons are trapped, the nearby metal or pair of metals whose spheres gain most s electrons in r²SCAN. Beside an H, those must also match the metals that hold the electrons in our DFT code. If that leaves no O or no metal, the most changed one is added, which is that within 4 Å whose 1s level the defect moves most, up or down. In, Ga and Zn count as bonded to O within 2.65, 2.35 and 2.5 Å, and to H within 2.45, 2.2 and 2.25, and H to O within 1.3.", "film's_making": "The film is modelled by 8 cubic, periodic and stoichiometric cells of 168 atoms, with no surface and no hydrogen of their own. A learned potential cooled each from a melt, at 270 K/ps from 1,900 to 700 K, at no pressure. r²SCAN relaxed the cells to zero pressure, though a cube keeps a shear stress of about 1 GPa, and aged them: it put a vacancy (neutral, and +2) or a proton at each O, or a hydride beside each metal atom, relaxed, undid that and relaxed again, and kept any form that was over 0.04 eV lower with no O–O or metal–metal bond. A wider search can still find lower ones. A sputtered or ALD film isn't made so, and its structure may differ.", "known_errors": "An initial-state shift can have the wrong sign beside a defect: in our first 450 or so defects, r²SCAN's hole added 0.4 to 1.0 eV at a hydroxyl, and took 0.3 to 1.0 eV from a metal with trapped electrons, 0.2 ± 0.1 from a hydride's metal and 0.1 ± 0.2 from an O beside a vacancy. Beside a charged defect that was alone, with no free carriers, the shifts would be roughly 0.2 eV higher for each positive charge and lower for each negative one, which can be 100% of them, and that isn't added. The few drawn atoms leave the zero of the shifts with a hole unsure by about 0.04 eV, or 8% of a shift of 0.5 eV. In five defects' cells, a cutoff of 600 eV or four k-points moved r²SCAN's shifts by at most 0.01 eV, or 2% of their mean size. Between gases, such shifts were within about 5% of those of PySCF with all electrons, though each metal had only two or three gases. No larger cell was tried, and no second code has repeated a film.", "lab_check": "Against hydroxyls' measured O 1s shifts in eight crystalline hydroxides and oxyhydroxides, r²SCAN's were 14% (0.16 eV) off on average, mostly too small, which passes our bar of 25%. LAK's and HSE06's were 12% off. In amorphous InGaZnO₄, ZnGa₂O₄ and ZnAl₂O₄, seven separations of O 1s from a metal's line, less the same in that metal's own oxide, were 92% (0.23 eV) off in r²SCAN, which misses that bar, though the sources themselves scatter by 0.1 to 0.3 eV. The shifts of metal–metal bonds in GaSe and InSe had the right sign and were 33% too small, but are too few for a test. No shift at a vacancy or a hydride was checked.", "series": "XPS shifts: pairs of H in oxygen vacancies in amorphous InGaZnO₄ (cooled at 270 K/ps)", "cell": {"name": "cell 7, site 73", "atoms_with_no_defect": "In24 Ga24 Zn24 O96", "side_Å": 12.9, "film's_density_g/cm³": 5.75}, "charge": "0", "hydrogen_is": "two H on metals", "metals_about_the_vacant_site_in_the_perfect_film": "In2Ga2", "atoms_within_4_Å_of_the_defect_or_described_below,_by_their_numbers_in_this_cell,_xyz_in_Å": "the vacant site: -0.34 0.02 -0.39; H 167: 0.00 0.00 0.00; H 168: 1.24 -0.67 2.16; Ga 34: 0.88 1.41 -0.39; Ga 39: 2.12 -2.06 1.60; In 10: 0.30 0.82 3.05; In 3: -1.15 -1.29 0.99; O 99: 0.87 0.44 -2.19; Ga 40: 0.28 -1.36 -2.21; O 127: 0.47 -2.74 1.10; O 98: -0.93 -2.28 -1.17; O 117: 3.11 -0.77 0.52; O 88: 1.29 -0.29 4.65; In 17: -2.37 1.46 -0.83; O 149: -2.80 -0.52 -0.14; O 86: 0.58 2.07 1.40; O 100: -0.48 2.57 -1.06; O 105: 2.50 -2.80 3.30; O 157: 3.14 1.22 2.80; O 164: -1.54 0.03 2.54; Ga 26: 2.99 0.36 4.46; Ga 25: 3.55 1.01 1.01; In 12: 1.16 -2.40 4.88; O 148: 2.68 1.89 -0.41; O 80: -2.46 0.65 -2.86; O 87: -2.48 2.64 0.92; O 125: 1.99 -2.14 -2.26; Ga 24: -0.50 -3.98 2.03; O 75: 3.22 -3.43 0.58; Zn 68: -2.99 -2.63 -1.05; Zn 51: 3.44 -0.97 -1.42; O 113: -0.43 -1.65 -3.91; In 2: -0.65 3.74 1.02", "atoms": [{"line": "O 1s of atom 99", "is": "the most changed O within 4 Å", "neighbours_(and_how_many_O_each_metal_has)": "Ga at 1.87 Å (4 O), Ga at 1.89 Å (4 O), Ga at 2.04 Å (4 O)", "from_the_defect_Å": 2.21, "in_the_perfect_film": "Ga at 1.80 Å (4 O), Ga at 1.95 Å (5 O), Ga at 1.99 Å (5 O)", "moved_from_there_Å": 0.24, "initial-state_shift_in_r²SCAN_eV": 0.52, "of_which_the_change_from_the_perfect_film_eV": 0.72, "shift_with_the_hole_eV": {"r²SCAN": 0.61, "LAK": 0.64, "HSE06": 0.65}}, {"line": "Ga 2p of atom 34", "is": "the nearest metal to an H on metal", "neighbours": "O at 1.87, 1.90, 1.94 and 2.04 Å; H at 1.70 Å; nearest metal Ga at 3.04 Å", "from_the_defect_Å": 1.7, "in_the_perfect_film": "O at 1.88, 1.90, 1.90, 1.99 and 2.00 Å; nearest metal Ga at 3.04 Å", "moved_from_there_Å": 0.17, "initial-state_shift_in_r²SCAN_eV": 0.47, "of_which_the_change_from_the_perfect_film_eV": 0.4, "shift_with_the_hole_eV": {"r²SCAN": 0.24, "LAK": 0.27, "HSE06": 0.24}}, {"line": "Ga 2p of atom 39", "is": "the nearest metal to an H on metal", "neighbours": "O at 1.85, 1.89, 1.95 and 2.03 Å; H at 1.74 Å; nearest metal Ga at 2.88 Å", "from_the_defect_Å": 1.74, "in_the_perfect_film": "O at 1.83, 1.86, 1.89 and 1.91 Å; nearest metal Ga at 2.84 Å", "moved_from_there_Å": 0.22, "initial-state_shift_in_r²SCAN_eV": 0.41, "of_which_the_change_from_the_perfect_film_eV": -0.22, "shift_with_the_hole_eV": {"r²SCAN": 0.17, "LAK": 0.19, "HSE06": 0.17}}], "other_atoms_within_4_Å": {"columns": "the atom (and its neighbours), its distance from the defect in Å, its initial-state shift in r²SCAN, and the change in that from the perfect film, in eV", "rows": ["In 10 (4 O and 1 H, was 4 O) 1.97 -0.14 -0.20", "In 3 (5 O and 1 H, was 6 O) 1.98 0.08 0.54", "Ga 40 (4 O, was 5 O) 2.36 0.57 0.27", "O 127 (InGa2) 2.45 0.08 -0.31", "O 98 (InGaZn2) 2.50 0.25 0.48", "O 117 (Ga3Zn, was Ga2Zn) 2.50 0.47 -0.09", "O 88 (In2Ga) 2.52 0.11 -0.37", "In 17 (5 O, was 6 O) 2.53 0.60 0.27", "O 149 (In2GaZn) 2.53 0.41 0.34", "O 86 (In2Ga) 2.56 -0.53 -0.17", "O 100 (In2Ga2) 2.65 0.60 0.31", "O 105 (In2Ga) 2.73 0.28 0.02", "O 157 (Ga2Zn) 2.75 0.14 0.07", "O 164 (In2Zn) 2.89 -0.65 -0.14", "Ga 26 (4 O) 3.08 0.15 -0.08", "Ga 25 (4 O) 3.08 0.21 0.05", "In 12 (5 O) 3.23 0.46 -0.05", "O 148 (InGa2) 3.30 0.15 0.03", "O 80 (In3Zn) 3.32 0.41 0.12", "O 87 (In2Ga) 3.63 -0.05 0.05", "O 125 (InGaZn2) 3.69 0.60 0.22", "Ga 24 (4 O) 3.74 0.10 -0.20", "O 75 (InGa2Zn) 3.75 0.38 -0.32", "Zn 68 (5 O) 3.80 0.11 0.22", "Zn 51 (4 O) 3.84 0.11 -0.05", "O 113 (GaZn3) 3.90 0.38 0.01", "In 2 (6 O) 3.93 -0.17 0.02"]}, "initial-state_shifts_in_r²SCAN_of_the_cell's_95_O": {"mean_change_from_the_perfect_film_of_the_17_within_4_Å_eV": 0.06, "greatest_eV": {"here": 0.69, "at_the_same_sites_in_the_perfect_film": 0.7}, "number_over_+0.8_eV": {"here": 0, "at_the_same_sites_in_the_perfect_film": 0}}, "mean_seconds_for_one_hole_on_16_vCPUs,_with_the_last_two_starting_from_r²SCAN's_orbitals": {"the start in PBEsol": 264, "r²SCAN": 450, "LAK": 511, "HSE06": 2994}, "run_times": ["r²SCAN ground state, with core levels and field gradients, in VASP, 2 runs (168 to 169 atoms): 472 to 680 s each on 16 vCPUs (AMD EPYC, Intel Xeon).", "single points with a core hole in r²SCAN, then LAK, then HSE06, in VASP, 3 runs (169 atoms): 3,862 to 4,818 s each on 16 vCPUs (AMD EPYC, Intel Xeon).", "LAK ground state, with core levels and field gradients, in VASP (169 atoms): 749 s on 16 vCPUs (Intel Xeon).", "HSE06 ground state, with core levels and field gradients, in VASP (169 atoms): 2,503 s on 16 vCPUs (Intel Xeon)."]}